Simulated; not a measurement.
{"formula": "Hf10RuSb5", "space_group": "I422", "property": "relaxed structure and formation energy", "method": {"name": "r²SCAN", "program": "dft", "known_error": "On compounds other than oxides and halides in our tests, it missed measured formation enthalpies by 0.06 eV per atom and volumes by 1.6% on average. Its competing phases and elements may have used any of our builds. Put on one zero, their energies agreed within 0.13 meV per atom in nine of ten, but about one magnetic run in fifty ended in another state."}, "notes": ["A learned potential took the relaxation's first steps, and DFT finished it. No distortion of lower symmetry was looked for, except any that an order of spins or orbitals brings, so the crystal may be unstable against one.", "The values with spin–orbit coupling rest on a further run, with no atom moved. All the others leave it out.", "The hull is built from a list of measured and predicted phases of these elements, in the same method. Most of those were relaxed by a learned potential and then loosely by DFT, which in a few left the potential's cell as it was.", "In our tests the cohesive energies of 22 transition metals missed by 0.4 eV per atom on average, and a compound carries its elements' errors in proportion.", "The states at the Fermi level are averaged over about 0.1 eV.", "A label such as Hf1 counts that element's sites, in the structure's order.", "The formation energy is relative to hcp Hf, hcp Ru and rhombohedral Sb.", "Our list of phases has no other structure of this formula, so none was compared."], "structure": {"cell": {"a": 10.97, "c": 5.589}, "sites": [["Hf", "4c", 0, 0.5, 0], ["Hf", "16k", 0.075, 0.2166, 0.2438], ["Ru", "2a", 0, 0, 0], ["Sb", "2b", 0, 0, 0.5], ["Sb", "8j", 0.1641, 0.6641, 0.25]], "relaxed_in": "r²SCAN", "before_relaxation": {"source": "a calculated one, made by putting other elements into a structure from the Materials Project or the Crystallography Open Database and relaxing it with the learned potential PET-OMat", "space_group": "I422", "cell": {"a": 11.052, "c": 5.555}, "sites": [["Hf", "4c", 0, 0.5, 0], ["Hf", "16k", 0.0758, 0.2178, 0.2429], ["Ru", "2a", 0, 0, 0], ["Sb", "2b", 0, 0, 0.5], ["Sb", "8j", 0.1644, 0.6644, 0.25]]}}, "values": {"formation_energy_eV_per_atom": -0.56, "energy_above_hull_meV_per_atom": 23, "cohesive_energy_eV_per_atom": 5.73, "band_gap_eV": 0.0, "states_at_fermi_level_per_eV_per_atom": 0.49, "unenhanced_sommerfeld_coefficient_mJ_per_K2_per_mol_of_atoms": 1.15, "density_g_per_cm3": 12.32, "volume_Å3_per_atom": 21.02, "magnetic_order": "none", "formation_energy_with_spin_orbit_eV_per_atom": -0.564, "band_gap_with_spin_orbit_eV": 0.0, "states_at_fermi_level_with_spin_orbit_per_eV_per_atom": 0.5, "dimensions_of_bonding": 3, "is_polar": false, "nearest_neighbours_Å": {"Hf–Hf": 2.79, "Ru–Sb": 2.79, "Hf–Ru": 2.86, "Hf–Sb": 2.89}, "neighbours": {"Hf1": "10 Hf (2 at 2.79, 4 at 3.49 and 4 at 3.52 Å) and 4 Sb at 2.90 Å", "Hf2": "1 Ru at 2.86 Å, 5 Sb at 2.89 to 3.27 Å and 9 Hf at 3.18 to 3.61 Å", "Ru": "2 Sb at 2.79 Å and 8 Hf at 2.86 Å", "Sb1": "2 Ru at 2.79 Å and 8 Hf at 2.89 Å", "Sb2": "10 Hf at 2.90 to 3.27 Å"}, "shortest_distances_of_other_pairs_Å": {"Sb–Sb": 3.86}, "lowest_mixture_of_other_formulas": [{"formula": "Hf5Sb3", "space_group": "I4/mcm", "share_of_atoms": 0.5, "formation_energy_eV_per_atom": -0.557, "structure_is_by_analogy": true}, {"formula": "Hf2Sb", "space_group": "Pnnm", "share_of_atoms": 0.375, "formation_energy_eV_per_atom": -0.524, "structure_is_by_analogy": true}, {"formula": "HfRu", "space_group": "Pm-3m", "share_of_atoms": 0.125, "formation_energy_eV_per_atom": -0.864, "structure_is_from": "the Materials Project"}], "energy_above_that_mixture_meV_per_atom": 23}, "notes_on_the_results": {"notes": ["No lower state came from starting with parallel spins."]}, "run_times": {"relaxation_and_ground_state": ["The learned potential PET-MAD, first guess at the structure, which DFT may not use (16 atoms): 14 s on 4 vCPUs (Intel Xeon).", "r²SCAN single point, 3 runs (16 atoms): from 28 s (24 k-points, spin-polarised) to 86 s (160 k-points, spin-polarised, light settings) on 4 vCPUs, summing to 2.5 min.", "r²SCAN single point, 2 runs (16 atoms): 16 s (160 k-points, spin-polarised, light settings) and 29 s (320 k-points) on 16 vCPUs.", "r²SCAN relaxation (16 atoms, 160 k-points, 5 steps): 68 s on 4 vCPUs (Intel Xeon 6975P-C).", "r²SCAN single point with band energies (16 atoms, 160 k-points, bands at 82 k-points): 20 s on 16 vCPUs (AMD EPYC).", "r²SCAN single point with density of states (16 atoms, 81 k-points, 648-point k-mesh for the density of states): 86 s on 4 vCPUs (Intel Xeon 6975P-C).", "r²SCAN+SOC single point with density of states (16 atoms, 81 k-points, 648-point k-mesh for the density of states): 70 s on 16 vCPUs (AMD EPYC).", "Together these used 57 vCPU-minutes."]}}